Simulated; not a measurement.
{"formula": "Ni5CuB2", "space_group": "Immm", "property": "relaxed structure and formation energy", "method": {"name": "r²SCAN", "program": "dft", "known_error": "On alloys and other crystals with few anions or none in our tests, it missed measured formation enthalpies by 0.05 eV per atom and volumes by 1.5% on average. Its competing phases and elements may have used any of our builds. Put on one zero, their energies agreed within 0.13 meV per atom in nine of ten, but about one magnetic run in fifty ended in another state."}, "notes": ["A learned potential took the relaxation's first steps, and DFT finished it. No distortion of lower symmetry was looked for, except any that an order of spins or orbitals brings, so the crystal may be unstable against one.", "The hull is built from a list of measured and predicted phases of these elements, in the same method. Most of those were relaxed by a learned potential and then loosely by DFT, which in a few left the potential's cell as it was.", "In our tests the cohesive energies of 22 transition metals missed by 0.4 eV per atom on average, and a compound carries its elements' errors in proportion.", "The states at the Fermi level are averaged over about 0.1 eV.", "A label such as Ni1 counts that element's sites, in the structure's order.", "The formation energy is relative to ferromagnetic fcc Ni, fcc Cu and α-rhombohedral B.", "Our list of phases has no other structure of this formula, so none was compared."], "values": {"formation_energy_eV_per_atom": -0.143, "energy_above_hull_meV_per_atom": 86, "cohesive_energy_eV_per_atom": 5.09, "band_gap_eV": 0.0, "states_at_fermi_level_per_eV_per_atom": 0.4, "unenhanced_sommerfeld_coefficient_mJ_per_K2_per_mol_of_atoms": 0.94, "density_g_per_cm3": 8.07, "volume_Å3_per_atom": 9.73, "magnetic_order": "none", "dimensions_of_bonding": 3, "is_polar": false, "nearest_neighbours_Å": {"Ni–B": 2.01, "Ni–Cu": 2.51}, "neighbours": {"Ni1": "2 B at 2.03 Å (180° apart), 8 Ni at 2.50 Å and 2 Cu at 2.52 Å", "Ni2": "3 B at 2.01 Å, 6 Ni at 2.49 to 2.55 Å and 2 Cu at 2.51 Å", "Cu": "10 Ni (8 at 2.51 and 2 at 2.52 Å)", "B": "7 Ni (6 at 2.01 and 1 at 2.03 Å)"}, "shortest_distances_of_other_pairs_Å": {"Cu–Cu": 3.0}, "lowest_mixture_of_other_formulas": [{"formula": "Ni3B", "space_group": "Pnma", "share_of_atoms": 0.5, "formation_energy_eV_per_atom": -0.241, "structure_is_from": "the Materials Project"}, {"formula": "Ni2B", "space_group": "I4/mcm", "share_of_atoms": 0.375, "formation_energy_eV_per_atom": -0.288, "structure_is_from": "the Materials Project"}, {"formula": "Cu", "share_of_atoms": 0.125}], "energy_above_that_mixture_meV_per_atom": 86}, "structure": {"cell": {"a": 2.998, "b": 5.04, "c": 10.309}, "sites": [["Ni", "2a", 0, 0, 0], ["Ni", "8l", 0, 0.2526, 0.3482], ["Cu", "2d", 0.5, 0, 0.5], ["B", "4i", 0, 0, 0.1973]], "relaxed_in": "r²SCAN", "before_relaxation": {"source": "a calculated one from the Alexandria database", "space_group": "Immm", "cell": {"a": 3.006, "b": 5.075, "c": 10.541}, "sites": [["Ni", "2a", 0, 0, 0], ["Ni", "8l", 0, 0.2511, 0.3467], ["Cu", "2d", 0.5, 0, 0.5], ["B", "4i", 0, 0, 0.1955]]}}, "notes_on_the_results": {"notes": ["No lower state came from starting with parallel or opposed spins."]}, "run_times": {"relaxation_and_ground_state": ["The learned potential PET-OMat, first guess at the structure, which DFT may not use (8 atoms): 8 s on 4 vCPUs (AMD EPYC).", "r²SCAN single point, 7 runs (8 atoms): from 10 s (128 k-points, spin-polarised) to 25 s (1,080 k-points) on 4 vCPUs (Intel Xeon), summing to 1.9 min.", "r²SCAN single point, 4 runs (16 atoms, spin-polarised, light settings): from 8 s (216 k-points) to 26 s (240 k-points) on 16 vCPUs, summing to 58 s.", "r²SCAN relaxation (8 atoms, 480 k-points, 7 steps): 6 s on 16 vCPUs (AMD EPYC).", "r²SCAN single point with band energies (8 atoms, 648 k-points, bands at 478 k-points): 7 s on 16 vCPUs (AMD EPYC).", "Together these used 27 vCPU-minutes."]}}